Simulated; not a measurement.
{"formula": "Y4Al2O9", "space_group": "P2_1/c", "property": "point defect", "of": {"defect": "O vacancy", "site": ["O", "4e", 0.3185, 0.7228, 0.3824]}, "method": {"name": "r²SCAN supercell at one k-point, searched from several starting structures in PBEsol, corrected for its size, and set against HSE06's band edges", "program": "VASP 6.6.1, with our DFT code for the band edges and the permittivity, and pydefect 0.10.1 for the correction", "known_error": "Seven anion vacancies' levels were 0.6 eV from measured ones on average; formation energies were 0.5 eV off for Schottky and Frenkel pairs, nearly all in halides, and a like calculation of neutral oxygen vacancies was 0.8 eV off."}, "notes": ["Charges from +2 to 0 were calculated, in a supercell of 120 atoms whose images lie 11.2 Å apart. There, at one mean-value k-point, away from Γ, VASP relaxed ten defect structures with PBEsol, and then, with r²SCAN, the best at each charge that the defect held. A relaxation stops, often at its first step in the second functional, once it is predicted to gain under 4 meV more in the first or 8 meV in the second, and that gain is counted. One that runs out of steps may have up to 50 meV left. The size correction (after Kumagai and Oba) uses a static permittivity of 12.4 to 14.3 by axis. Of three sites it is on the one that is lowest at a charge of +2, by 0.29 and 0.42 eV in PBEsol. Its other charges were started only there, and on another site its levels may differ. Of the nine sites that O has, only three were calculated.", "The remaining notes are on the crystal's structure and ground state.", "The gap in r²SCAN is typically 20 to 30% too narrow, by our tests."], "caution": "Some of these results are doubtful; see the notes after them.", "values": {"host_band_gap_eV": 6.13, "stable_charges": [2, 0], "further_charges_may_be_stable": true, "transition_levels": [{"charges": "+2/0", "above_valence_band_eV": 3.84, "below_conduction_band_eV": 2.28}], "formation_energy_with_fermi_level_at_valence_band_top_eV": {"+2": -7.18, "+1": -2.98, "0": 0.51}, "formation_energy_with_fermi_level_in_mid_gap_eV": -1.05, "growth_for_these_energies": {"favours_the_defect": "most", "chemical_potentials_from_elements_at_0_K_eV": {"O": -5.55}, "in_equilibrium_with": ["the phases into which the crystal would decompose, in its place", "solid Y₂O₃ from the Materials Project", "solid YAl₂ from the Materials Project"]}, "opposite_growth": {"chemical_potentials_from_elements_at_0_K_eV": {"O": -1.1}, "in_equilibrium_with": ["the phases into which the crystal would decompose, in its place", "O₂ gas at 1000 K and 1 bar"], "adds_to_formation_energy_eV": 4.45}, "capture_of_a_carrier": {"charge_before": 0, "captures": "hole", "zero_phonon_line_eV": 3.48, "relaxation_energy_eV": 1.53, "mean_phonon_energy_meV": 62, "huang_rhys_factor": null, "classical_barrier_to_nonradiative_capture_eV": 0.62, "emission_peak_if_radiative_eV": 1.95, "emission_width_at_300_K_eV": 0.79}}, "structure": {"cell": {"a": 7.347, "b": 10.415, "c": 11.135, "beta": 108.35}, "sites": [["Y", "4e", 0.0852, 0.117, 0.4117], ["Y", "4e", 0.2321, 0.6118, 0.7131], ["Y", "4e", 0.2764, 0.0941, 0.8051], ["Y", "4e", 0.4092, 0.6326, 0.0587], ["Al", "4e", 0.0883, 0.6801, 0.3842], ["Al", "4e", 0.4551, 0.1748, 0.1243], ["O", "4e", 0.0258, 0.5244, 0.3293], ["O", "4e", 0.0332, 0.2286, 0.7477], ["O", "4e", 0.1134, 0.7366, 0.5366], ["O", "4e", 0.1891, 0.0033, 0.6064], ["O", "4e", 0.3185, 0.7228, 0.3824], ["O", "4e", 0.3218, 0.2366, 0.9779], ["O", "4e", 0.3334, 0.0002, 0.3911], ["O", "4e", 0.4329, 0.0104, 0.1414], ["O", "4e", 0.4759, 0.2418, 0.7659]], "relaxed_in": "r²SCAN", "starting_structure": "a calculated one from the Materials Project"}, "ground_state": {"method": "r²SCAN", "program": "our DFT code", "energy_above_hull_meV_per_atom": 22, "magnetic_order": "none"}, "notes_on_the_results": {"notes": ["Aligned by the mean electrostatic potential, HSE06's valence-band top lies 0.77 eV below r²SCAN's, and its conduction-band bottom 0.21 eV above r²SCAN's, whose gap is 5.14 eV with the supercell's settings. Unless it is said below, a deep level stays put while those edges move, so its depth changes by that edge's shift.", "The level (+2/0) takes more than one electron at once (negative U), and there the charge +1 lies 0.36 eV higher.", "At a charge of +2, one O atom nearby moves 1.4 Å towards the site, and then has 2 Al at 1.75 to 1.81 Å and 1 Y at 2.32 Å. At a charge of 0, its 2 nearest Al (at first 1.76 Å away) move about 0.3 Å inwards.", "These energies put the crystal 22 meV per atom above its competing phases of other formulas, which is within the functional's error, so it is taken as level with them, which narrows the chemical potentials' range or fixes them.", "At a charge of 0 the defect can capture a hole from the valence-band top, which frees 3.48 eV. The atoms then move, by 9.6 amu^½ Å in mass-weighted distance, and give 1.53 eV to phonons, so the emission peaks at 1.95 eV. Of that relaxation, 0.39 eV is the correction for the cell's size, mostly for the ions' polarisation beyond it. The motion and its forces are only those within the cell. By the forces that set off that motion, the phonons' mean energy is 62 meV, and so the Huang–Rhys factor is 24. That makes the band 0.73 eV wide at half its height in the cold, and 0.79 eV at 300 K. The two states' parabolas cross 0.62 eV up, which is the classical barrier to capture without light. Any error in HSE06's gap passes into these energies. This capture is at the level (+1/0), 3.48 eV above the valence-band top and 2.65 eV below the conduction-band bottom. That isn't among the levels above, since the state at a charge of +1 misses being stable by 0.36 eV where it comes nearest. In that state, with one unpaired electron and 51% of the atoms' spin on one Al and three O, one O atom nearby moves 1.5 Å towards the site, and then has 2 Al at 1.75 to 1.83 Å and 1 Y at 2.31 Å. Stiff modes rule the phonons' mean energy, and far softer ones the atoms' motion, so that Huang–Rhys factor can't be trusted. The hole is taken from its band's edge, though by this method it first traps itself in this crystal, by 0.97 eV, which would lower the zero-phonon line by as much. In our tests in GaN, this method's emission peaks were 0.15 to 0.9 eV too low.", "No run was made at a negative charge, since the search stops where PBEsol shows no level of the defect's own for more electrons, so such a state isn't ruled out.", "O₂ is taken as no richer than at 1000 K and 1 bar, and all else is at 0 K. With the Fermi level less than 3.59 eV above the valence-band top its energy is below zero, so it would form until it had pushed the Fermi level back.", "Only the nearest neighbours are listed, so longer bonds may be left out. HSE06 often makes so wide a gap too narrow, by a few tenths of an eV or, in the widest, by over 2 eV, so levels may lie further from one edge or both than is given, and one just inside the true gap may be missed. The edges' error also passes into the formation energies of charged states, and of those with a shallow or localised carrier.", "Another form of this crystal is 2 meV per atom lower, so this one may be unstable to a distortion that this supercell can't hold."]}, "run_times": {"this_property": ["Our DFT code, r²SCAN single point (60 atoms, 12 k-points): 17 s on 16 vCPUs (AMD EPYC).", "Our DFT code, HSE06 single point with band energies (60 atoms, 6 k-points, bands at 1 k-point): 2.3 min on 32 vCPUs (AMD EPYC).", "Our DFT code, r²SCAN single point with band energies (60 atoms, 36 k-points, bands at 4 k-points): 21 s on 16 vCPUs (AMD EPYC).", "Our DFT code, r²SCAN DFPT Γ-point phonons, permittivity and Born charges with their ground state (60 atoms, 12 k-points, further k-points of its own for the field's response): 6.9 min on 16 vCPUs (AMD EPYC).", "pydefect, finite-size charge corrections, 10 runs: 2 to 4 s each on 4 vCPUs, summing to 30 s.", "Its runs, timed or not, include those on the perfect crystal, and any on an element, but not those behind its hull of competing phases."]}}